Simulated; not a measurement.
{"subject": "Diffusion of one Fe adatom on bare α-quartz SiO₂(0001), closed by siloxane bridges", "series": ["Adatoms on bare α-quartz SiO₂(0001), closed by siloxane bridges, in which the adatom changes", "Fe adatoms on bare faces of compounds and semiconductors, in which the substrate changes"], "substrate": "The cell has H₁₄O₇₇Si₃₅ and one adatom, in 12.88 × 12.88 Å at 120°, and is 23.4 Å high. The slab was cut from the bulk crystal, with five planes of Si. Its lowest layers are held at the bulk's places, and their cut bonds are capped with OH. Its top was annealed with the learned potential PET-MAD-S 1.6, and r²SCAN+rVV10 then chose among several forms. Its lattice constants are r²SCAN+rVV10's. Its highest filled level lies at its back. The clean slab was relaxed in each semilocal method, also from one random shake, which found nothing lower by over 0.02 eV.", "method": {"r²SCAN+rVV10": "Plane-wave PAW in the DFT code, with a cutoff of 570 eV (the middle of a smooth one), 2 × 2 k-points centred on Γ, Gaussian smearing of 0.01 eV extrapolated to zero, and a dipole correction. Spin is collinear, with a free moment. Each site and saddle is converged to 0.03 eV/Å on DFT's own forces, and each saddle's DFT curvature along its path is negative or nearly zero, unless a doubt says otherwise. Forces had an SCF tolerance of 1e-6 eV an atom, which is looser than the default. Each energy had the default, and the program's search for lower electronic states.", "rev-vdW-DF2": "Converged in the same way in the same cell, with a cutoff of 510 eV. Its points began at r²SCAN+rVV10's, and it had no search of its own for other sites or paths.", "PBEsol": "Converged in the same way in the same cell, with a cutoff of 510 eV. Its points began at r²SCAN+rVV10's, and it had no search of its own for other sites or paths.", "HSE06+D3(BJ)": "Single points on r²SCAN+rVV10's structures, at 510 eV, with the search for lower electronic states. D3 has its published weights, under which its coefficients can jump along a path, so the barriers are HSE06's without it. Only each route's highest saddle was repeated.", "search": "The learned potential PET-OMat-S v1.0.0, corrected to this case's 148 r²SCAN+rVV10 points, proposed the structures. From 18 unlike places it found 2 sites and traced 3 paths between sites. Exchange with the surface's atoms isn't covered. Every energy here is DFT's, but which sites a saddle joins, and the stability of each point in other directions, rest on that corrected potential. Routes that stop at a minimum beneath the surface weren't sought.", "left_out": "The energies have no zero-point or thermal part, and no spin–orbit coupling. The cell is neutral, and the surface has no defects but those named."}, "known_errors": ["Against 87 measured barriers on flat faces, mostly of metals, r²SCAN+rVV10's median error is 26% (0.08 eV), more often too high than too low, which misses our mark of 20%. Between cases that share an adatom or a substrate and differ by over 0.1 eV, it has the right order in 169 of 186 pairs, with a mean error of 47% of the mean difference. The measurements have errors too, and those of different laboratories sometimes differ severalfold. Only 9 of them aren't on metals (Ge(001), Si(001), TiO2(110), graphene), and there the median error is 31% (0.09 eV), or 26% in PBEsol.", "Against 26 measured adsorption energies of metal atoms, nearly all on metals, r²SCAN+rVV10's median error is 26% (0.53 eV; always guessing the measured median gives 15%), and it binds too strongly in 21. That misses our mark of 10%.", "A harder search from other starts, begun on another potential, was made for 19 random cases of this sort (4 slower ones, on the less symmetric faces above all, had not ended, and may do worse). It changed 1 of 18 barriers by over 0.03 eV (+0.12 eV), and 3 more had a value in only one of the searches. Rearranged structures are only met by chance, and it met one over 0.1 eV below the usual search's lowest in 4 of those cases. In one its lowest site was 0.1 eV (3%) lower.", "Thicker or wider slabs of this sort weren't tried with an adatom."], "meanings": "An adsorption energy is from the clean slab and the free atom, and is negative where the atom binds. A barrier for hopping is the highest saddle on the lowest route that was found from the adatom's lowest site to a copy of it, less that site's energy. A structure counts as rearranged, and not as a site, if an atom of the slab has left its place, or if the adatom lies over 2 Å below where it would touch the slab from above (by covalent radii).", "doubts": ["Some of these results are doubtful; see the notes after them."], "energies_eV": {"barrier for hopping, in the easiest direction": {"r²SCAN+rVV10": 0.134, "rev-vdW-DF2": 0.066, "PBEsol": 0.111}, "barrier for hopping, in any other direction": {"r²SCAN+rVV10": 0.145, "rev-vdW-DF2": 0.074, "PBEsol": 0.117}, "adsorption energy": {"r²SCAN+rVV10": -0.277, "rev-vdW-DF2": -0.194, "PBEsol": -0.161, "HSE06+D3(BJ)": -0.153}}, "not_found": ["HSE06 has no barrier for hopping in the easiest direction, as it puts the saddle's structure 0.096 eV below the site's.", "HSE06 has no barrier for hopping in any other direction, as it puts the saddle's structure 0.101 eV below the site's."], "agreement_between_methods": ["The barrier for hopping spans 0.068 eV among these 3 methods, or 66% of their mean size.", "The adsorption energy spans 0.124 eV among these 4 methods, or 63% of their mean size.", "They agree on the sign of each energy that more than one of them gives."], "rates_per_second": {"about": "At 25, 100, 250 and 400 °C, for crossing one copy of that saddle from the site that its barrier counts from, by transition-state theory with no tunnelling or recrossing. The prefactors haven't been checked against measurements, and an error of 0.1 eV in a barrier changes a rate 49-fold at 25 °C and 5.6-fold at 400 °C.", "hopping, in the easiest direction": {"prefactor": "6.2e12, 7.8e12, 1.1e13, 1.4e13 (assumed to be kT/h, so these rates may be tenfold off or more)", "note": "The barrier is under 3 kT from 25 °C in rev-vdW-DF2, and from 250 °C in r²SCAN+rVV10 and PBEsol. The motion is then no longer by separate hops, and the rate is only a scale.", "r²SCAN+rVV10": "3.4e10, 1.2e11, 5.6e11, 1.4e12", "rev-vdW-DF2": "4.8e11, 1.0e12, 2.5e12, 4.5e12", "PBEsol": "8.3e10, 2.5e11, 9.3e11, 2.1e12", "fastest_over_slowest": "14, 8.3, 4.5, 3.2"}, "hopping, in any other direction": {"prefactor": "6.2e12, 7.8e12, 1.1e13, 1.4e13 (assumed to be kT/h, so these rates may be tenfold off or more)", "note": "The barrier is under 3 kT from 25 °C in rev-vdW-DF2, and from 250 °C in PBEsol, and from 400 °C in r²SCAN+rVV10. The motion is then no longer by separate hops, and the rate is only a scale.", "r²SCAN+rVV10": "2.2e10, 8.6e10, 4.4e11, 1.2e12", "rev-vdW-DF2": "3.5e11, 7.8e11, 2.1e12, 3.9e12", "PBEsol": "6.5e10, 2.0e11, 8.1e11, 1.9e12", "fastest_over_slowest": "16, 9.1, 4.8, 3.4"}}, "routes_in_r²SCAN+rVV10": {"barrier for hopping, in the easiest direction": "On the corrected potential the route has 2 moves, of 3.2 and 2.2 Å, and advances by (0.9, -4.8) Å.", "barrier for hopping, in any other direction": "On the corrected potential the route has 2 moves, of 2.2 and 3.2 Å, and advances by (3.7, 3.2) Å."}, "sites_and_saddles_in_r²SCAN+rVV10": {"lowest site": {"nearest_neighbours_A": "1 O at 2.27", "height_over_the_clean_slab's_outermost_atom_A": 2.19, "most_displaced_atom_of_the_slab": "Si, by 0.02 Å", "adatom's_Bader_charge_e": 0.07, "adatom's_Hirshfeld_moment_muB": 3.93, "cell's_moment_muB": 4.0, "highest_filled_and_lowest_empty_level_at_the_sampled_k_points_from_the_vacuum_eV": {"r²SCAN+rVV10": [-4.11, -2.78], "HSE06+D3(BJ)": [-4.44, -2.5]}, "atoms_around_the_adatom_A": "Fe 0.00 0.00 0.00; O 0.11 -0.61 -2.18; Si 1.59 -0.90 -2.82; Si -1.17 -1.39 -2.84; O -2.51 -0.73 -2.28; O 1.17 2.46 -2.28; O 2.61 0.26 -2.42; O -1.99 1.84 -2.43; O 2.09 -2.33 -2.28; O -1.07 -2.94 -2.43"}, "saddle of the hop in the easiest direction": {"energy_over_the_lowest_site_eV": 0.134, "nearest_neighbours_A": "1 O at 3.01, 1 O at 3.32, 1 O at 3.55, 1 Si at 3.69, 1 Si at 3.80", "height_over_the_clean_slab's_outermost_atom_A": 2.76, "most_displaced_atom_of_the_slab": "O, by 0.02 Å", "adatom's_Bader_charge_e": 0.05, "adatom's_Hirshfeld_moment_muB": 3.96, "cell's_moment_muB": 4.0, "highest_filled_and_lowest_empty_level_at_the_sampled_k_points_from_the_vacuum_eV": {"r²SCAN+rVV10": [-4.28, -3.16], "HSE06+D3(BJ)": [-4.85, -2.66]}, "adatom's_rough_share_of_the_motion_along_the_path": 0.99, "atoms_around_the_adatom_A": "Fe 0.00 0.00 0.00; O -0.34 1.16 -2.76; O 1.63 -0.52 -2.84; O -1.54 -1.13 -2.99; Si 1.12 0.90 -3.40; Si -1.62 0.42 -3.41"}, "saddle of the hop in another direction": {"energy_over_the_lowest_site_eV": 0.145, "nearest_neighbours_A": "1 O at 3.01, 1 O at 3.44, 1 O at 3.66, 1 Si at 3.73, 1 Si at 3.75", "height_over_the_clean_slab's_outermost_atom_A": 2.81, "most_displaced_atom_of_the_slab": "O, by 0.02 Å", "adatom's_Bader_charge_e": 0.05, "adatom's_Hirshfeld_moment_muB": 3.96, "cell's_moment_muB": 4.0, "highest_filled_and_lowest_empty_level_at_the_sampled_k_points_from_the_vacuum_eV": {"r²SCAN+rVV10": [-4.31, -3.19], "HSE06+D3(BJ)": [-4.93, -2.78]}, "adatom's_rough_share_of_the_motion_along_the_path": 0.99, "atoms_around_the_adatom_A": "Fe 0.00 0.00 0.00; O -0.68 -0.56 -2.88; O 1.92 -0.46 -2.82; O -0.18 2.01 -3.05; Si 0.66 -1.22 -3.46; Si -1.22 0.86 -3.45; O -2.67 1.13 -2.82; O 0.73 -2.77 -3.04"}, "other site 1": {"energy_over_the_lowest_site_eV": 0.036, "nearest_neighbours_A": "1 O at 2.34, 2 Si at 3.39", "height_over_the_clean_slab's_outermost_atom_A": 2.18, "most_displaced_atom_of_the_slab": "O, by 0.02 Å", "adatom's_Bader_charge_e": 0.08, "adatom's_Hirshfeld_moment_muB": 3.94, "cell's_moment_muB": 4.0, "highest_filled_and_lowest_empty_level_at_the_sampled_k_points_from_the_vacuum_eV": {"r²SCAN+rVV10": [-4.09, -2.77]}, "atoms_around_the_adatom_A": "Fe 0.00 0.00 0.00; O 0.50 0.45 -2.24; Si -0.02 1.88 -2.82; Si 1.87 -0.21 -2.82; O -1.48 2.15 -2.19; O -0.55 -2.62 -2.19; O 1.93 -1.76 -2.41; O -2.66 -0.16 -2.42; O 3.12 0.56 -2.18; O 1.02 3.02 -2.42; Si 0.90 -2.92 -2.81; Si -2.75 1.39 -2.83"}}, "clean_surface": {"band_edges_on_a_Γ_centred_3x3_mesh_from_the_vacuum_eV": {"r²SCAN+rVV10": [-8.75, -2.25], "HSE06+D3(BJ)": [-9.68, -1.99]}, "the_same_at_the_k_points_of_the_adatom's_runs,_which_can_miss_the_edges": {"r²SCAN+rVV10": [-8.75, -2.25], "HSE06+D3(BJ)": [-9.68, -1.99]}}, "free_atom": {"moment_muB": {"r²SCAN+rVV10": 4.0, "rev-vdW-DF2": 4.0, "PBEsol": 4.0, "HSE06+D3(BJ)": 4.0}}, "notes_on_the_results": {"doubts": ["r²SCAN+rVV10 converged on a lower saddle than the one given, which the search's last paths don't include, so it may have missed a lower route."]}, "run_times": ["r²SCAN+rVV10 relaxation of a clean slab (126 atoms): 133 s on 16 vCPUs (AMD EPYC).", "search for sites and paths on the learned potential PET-OMat-S v1.0.0 (127 atoms): 332 s on 16 vCPUs (Intel Xeon).", "r²SCAN+rVV10 single points that steer the search in the DFT code, 20 runs (127 atoms): 927 to 3,541 s each on 16 vCPUs (AMD EPYC, AMD EPYC 9755, Intel Xeon, Intel Xeon 6975P-C).", "search for sites and paths on the learned potential PET-OMat-S v1.0.0, corrected to the DFT points so far, 7 runs (127 atoms): 153 to 468 s each on 16 vCPUs (AMD EPYC, Intel Xeon).", "r²SCAN+rVV10 points that settle a minimum, and its search for lower states, in the DFT code, 3 runs (127 atoms): 1,990 to 2,573 s each on 16 vCPUs (AMD EPYC, Intel Xeon 6975P-C).", "r²SCAN+rVV10 points that settle a saddle, and its search for lower states, in the DFT code, 10 runs (127 atoms): 1,237 to 9,500 s each on 16 vCPUs (AMD EPYC, AMD EPYC 9755, Intel Xeon).", "r²SCAN+rVV10 single points that steer the search in the DFT code, 2 runs (127 atoms): 31 to 71 s each on one H100.", "r²SCAN+rVV10 points that settle a saddle, and its search for lower states, in the DFT code, 2 runs (127 atoms): 152 to 285 s each on one H100.", "r²SCAN+rVV10 single point of a clean slab, with the search for lower states, in the DFT code (126 atoms): 94 s on 16 vCPUs (AMD EPYC).", "r²SCAN+rVV10 states of a free atom in the DFT code (1 atoms): 213 s on 8 vCPUs (AMD EPYC).", "r²SCAN+rVV10 single point of a clean slab, for its band edges, in the DFT code (126 atoms): 9 s on one H200.", "r²SCAN+rVV10 single points for the adatom's vibrations in the DFT code, 3 runs (127 atoms): 46 to 80 s each on one H100.", "rev-vdW-DF2 relaxation of a clean slab, 2 runs (126 atoms): 51 to 111 s each on 16 vCPUs (AMD EPYC).", "rev-vdW-DF2 single point of a clean slab, with the search for lower states, in the DFT code (126 atoms): 117 s on 16 vCPUs (AMD EPYC).", "rev-vdW-DF2 states of a free atom in the DFT code (1 atoms): 270 s on 8 vCPUs (AMD EPYC).", "rev-vdW-DF2 points that settle a minimum, and its search for lower states, in the DFT code, 2 runs (127 atoms): 51 to 93 s each on one H100.", "rev-vdW-DF2 points that settle a saddle, and its search for lower states, in the DFT code, 3 runs (127 atoms): 117 to 1,125 s each on one H100.", "PBEsol relaxation of a clean slab, 2 runs (126 atoms): 35 to 86 s each on 16 vCPUs (AMD EPYC).", "PBEsol single point of a clean slab, with the search for lower states, in the DFT code (126 atoms): 106 s on 16 vCPUs (AMD EPYC).", "PBEsol states of a free atom in the DFT code (1 atoms): 42 s on 8 vCPUs (AMD EPYC).", "PBEsol points that settle a minimum, and its search for lower states, in the DFT code, 2 runs (127 atoms): 37 to 44 s each on one H100.", "PBEsol points that settle a saddle, and its search for lower states, in the DFT code, 3 runs (127 atoms): 54 to 93 s each on one H100.", "HSE06+D3(BJ) single point of a clean slab, with the search for lower states, in the DFT code (126 atoms): 33 s on one H200.", "HSE06+D3(BJ) states of a free atom in the DFT code (1 atoms): 283 s on 8 vCPUs (Intel Xeon).", "HSE06+D3(BJ) single point of a clean slab, for its band edges, in the DFT code (126 atoms): 13 s on one H100.", "HSE06+D3(BJ) single points, with the search for lower states, in the DFT code (127 atoms): 431 s on one H100."]}